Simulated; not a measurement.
{"property": "capture of carriers at a defect's level", "host": "4H-SiC", "formula": "SiC", "space_group": "P6_3mc", "defect": "B on a site of Si next to a vacancy of Si", "symbol": "B_Si–v_Si", "level": "(-1/-2)", "lies_on": "the hexagonal site of Si and the hexagonal site of Si", "series": ["Capture at the levels of B_Si–v_Si in 4H-SiC", "Capture at the (-1/-2) level of B_Si in 4H-SiC, alone and with a neighbouring defect", "Capture at the (-1/-2) level of v_Si in 4H-SiC, alone and with a neighbouring defect"], "method": "Every value is calculated by DFT, and not measured, in our plane-wave PAW DFT code. Each is under its method's name: the screened hybrid HSE06; DD-r²SCAN, which is r²SCAN with a share of 1/ε∞ = 0.151 of unscreened exact exchange; the middle-range hybrid HISS; or plain r²SCAN, whose gap is too narrow. The cell has 160 sites, on r²SCAN's lattice, with a shifted 2×2×2 k-mesh and smooth cutoffs centred on 390 eV (HSE06, DD-r²SCAN, HISS and r²SCAN). Each charge's start came from a search of many sites, shapes and spins in r²SCAN and HSE06, on an earlier build. HSE06 relaxed those starts. To find two states that a downhill path joins, one charge's structure is then given the other charge and relaxed. Each method relaxed both states at those spins, and followed each along the line through the minima, with closed shells kept unpolarised. Lower electronic states were searched for at both minima's structures, and not at the other points. The points take a looser SCF tolerance than the default, which moved a test's energy by under 0.2 meV. Where the carrier leaves its orbital on the defect, the difference of the two curves is extended as a straight line. Levels have Kumagai and Oba's correction (Phys. Rev. B 89, 195205), and count from that method's own band edges. The ions beyond the cell are added, as a second vibration that a point charge displaces, to the relaxation energies, Huang–Rhys factors, light, barriers and cross-sections. Cross-sections follow Alkauskas, Yan and Van de Walle (Phys. Rev. B 90, 075202), on each method's anharmonic curves. All take HSE06's electron–phonon coupling with the bands within 26 meV of the edge, uncorrected for the cell's charge, and a point charge's Sommerfeld factor at HSE06's harmonic mean mass. That analysis is by our own code. There is no spin–orbit coupling, dispersion term, vibrational entropy or narrowing of the gap by vibrations.", "lab_check": {"result": "This kind missed most of the marks that were set before it was compared with measurements. Only its levels passed. The figures are HSE06's, mostly for Si, Ge and GaN, and no gate oxide or silicon nitride was checked.", "levels": "Passed in HSE06 and DD-r²SCAN, and missed in the other two. 55 of 57 were found, and missed by 0.13 eV on average (10% of the gap), and by up to 0.67. DD-r²SCAN's missed by 0.13, HISS's by 0.18 and r²SCAN's by 0.28. Differences within a host missed by 0.14 eV, which is 90% of their mean size, though those over 0.2 eV had the right sign in 93% of pairs. The only three in oxides (Ga₂O₃ and ZnO) were all about 0.4 eV too shallow (34 to 71% of their depth). HSE06's gaps of GaN and AlN are 8% too narrow, and the other hybrids' 5 to 16% too wide. Oxides' gaps may be further off.", "relaxation_energies": "Missed. 20 were too large by 0.17 eV on average (53% of the measured mean), as an offset and not a factor, and the other hybrids' were larger still. In GaN about 0.07 eV of that comes from how the measured ones are defined. Changes within a host were good to 28%, and those over 0.1 eV had the right sign in 96% of pairs. Ten phonon energies were 37% too low, largely as they leave out the ions beyond the cell.", "light": "Missed. All 16 energies were too low, by 0.45 eV on average (17%; DD-r²SCAN's missed by 12% and HISS's by 11%) and by up to 1.3 in ZnO, though changes over 0.2 eV within a host all had the right sign. Ten widths in GaN were within 11% on average, but their order was unreliable.", "cross_sections": "Missed badly. 30 of 44 got a value. The 16 that release under three times their relaxation energy were off by a median factor of 10, and by up to 10⁵. The other 14 were off by a median factor of about 6,000, and by up to 10¹⁰ or more, nearly all too low, as were all 7 at attractive centres.", "barriers": "Missed. The cross-sections' own had a value for only 11, which missed by 0.02 eV on average, or as much as their size. Of the 16 classical barriers on the curves, 8 were under 0.1 eV, and the rest were 0.12 to 2.3 eV. So a high barrier or a small cross-section here doesn't show that the real capture is slow."}, "known_error": "A random sample, of 69 levels of 25 defects, was repeated in HSE06 in a cell about twice as large, at one k-point. In gaps over 2 eV the levels moved by 0.3% of the gap on average, the relaxation energies by 1.5% of their mean and the barriers by 5% of theirs. In narrower gaps those were 1.3%, 7% and 27%, the last mostly in a few cases. Cross-sections typically moved under twofold, but at worst by over 10⁵ (in Ge). By the later, fuller set of those repeats, about one in nine distances between the minima, and one in seven Huang–Rhys factors, moved by 10% or more. Searching 26 crossings in all coordinates changed their barriers by about 20% of their mean, and lowered 5 by over 0.1 eV. In a small cell, VASP's HSE06 repeated 172 sums of the two relaxation energies to 0.3% of their mean in the wider gaps, and to 0.5% in the narrower. In one more it ended in another electronic state, and was 55% higher. A barrier that rests on an extended curve is rough. Searching 61 defects again, with three times the random moves, found a lower state at 7 of their 183 stable charges (4%).", "definitions": "Q is the mass-weighted distance along the straight line from the higher charge's minimum (x = 0) to the lower's (x = 1). A charge's relaxation energy is its energy at the other's structure above its own minimum. Its phonon energy is from the cell's curvature along Q about that minimum, and its Huang–Rhys factor counts the phonons in its relaxation. A barrier on the curves is the least classical energy at which the two states meet, with the carrier at its band's edge. Tunnelling or a crossing off the line can make a real activation energy far lower, and a repulsive centre's field adds to it. Marcus's is (released − λ)²/4λ, for the mean relaxation energy λ, where the two are within twofold. A capture is inverted if it releases more than the final charge's relaxation energy. Light's energies are vertical ones, between the level and that band's edge. They're given where they lie in the gap and both charges keep the carrier on the defect, and don't show that it glows. A width is at half height, for a Gaussian. It takes one vibration along the line for all those in the cell, and so is narrower than they would give wherever soft and stiff ones both take part. A cross-section is for direct capture by many phonons alone, into one final structure, and is the coefficient over √(3kT/m), with the density-of-states mass. It leaves out capture through excited or hydrogen-like states, other vibrations, Auger capture and light, so a real one can be far larger. The carrier is taken to be in its band, though many oxides trap holes by themselves. A host's atom between the sites, with an empty site beside it, has sometimes just swung aside by about 1 Å, with its bonds whole. A small v is a vacancy.", "notes_with_values_in_HSE06_unless_they_name_another_method": ["Some of these results are doubtful; see the notes after them."], "band_gap_eV": {"HSE06": 3.14, "DD-r²SCAN": 3.5, "HISS": 3.68, "r²SCAN": 2.61}, "level_above_valence_band_eV": {"HSE06": 1.76, "DD-r²SCAN": 1.93, "HISS": 2.2, "r²SCAN": 1.38}, "distance_between_the_minima_u½Å": {"HSE06": 0.65, "DD-r²SCAN": 0.69, "HISS": 0.76, "r²SCAN": 0.57}, "longest_move_of_an_atom_Å": {"HSE06": 0.07, "DD-r²SCAN": 0.08, "HISS": 0.1, "r²SCAN": 0.06}, "part_of_each_relaxation_energy_from_ions_beyond_the_cell_eV": 0.09, "states": [{"charge": -1, "net_spin_μB": 2, "structure_in_HSE06": "One B lies on a 4-fold site of Si, with 4 C at 1.66 to 1.79 Å. A 4-fold site of Si is empty, 3.09 Å from the B.", "relaxation_energy_eV": {"HSE06": 0.23, "DD-r²SCAN": 0.24, "HISS": 0.28, "r²SCAN": 0.21}, "phonon_energy_meV": {"HSE06": 53, "DD-r²SCAN": 52, "HISS": 53, "r²SCAN": 56}, "Huang_Rhys_factor": {"HSE06": 3.4, "DD-r²SCAN": 3.7, "HISS": 4.3, "r²SCAN": 2.9}}, {"charge": -2, "net_spin_μB": 3, "structure_in_HSE06": "One B lies on a 4-fold site of Si, with 4 C at 1.66 to 1.78 Å. A 4-fold site of Si is empty, 3.10 Å from the B.", "relaxation_energy_eV": {"HSE06": 0.23, "DD-r²SCAN": 0.24, "HISS": 0.27, "r²SCAN": 0.21}, "phonon_energy_meV": {"HSE06": 53, "DD-r²SCAN": 52, "HISS": 51, "r²SCAN": 56}, "Huang_Rhys_factor": {"HSE06": 3.4, "DD-r²SCAN": 3.7, "HISS": 4.2, "r²SCAN": 2.9}}], "electron_capture": {"reaction": "B_Si–v_Si(-1) + e⁻ → B_Si–v_Si(-2)", "centre": "repulsive", "energy_released_eV": {"HSE06": 1.38, "DD-r²SCAN": 1.57, "HISS": 1.48, "r²SCAN": 1.23}, "Marcus's_barrier_eV": {"HSE06": 1.44, "DD-r²SCAN": 1.81, "HISS": 1.33, "r²SCAN": 1.22}, "emitted_light_eV": {"HSE06": 1.15, "DD-r²SCAN": 1.33, "HISS": 1.21, "r²SCAN": 1.01}, "its_width_at_0_K_eV": {"HSE06": 0.32, "DD-r²SCAN": 0.32, "HISS": 0.33, "r²SCAN": 0.31}, "absorbed_light_that_frees_the_carrier_eV": {"HSE06": 1.61, "DD-r²SCAN": 1.81, "HISS": 1.76, "r²SCAN": 1.44}, "doubts_on_the_cross_section": "In HSE06 the capture releases over three times its relaxation energy, where one vibration gives far too little, and other routes usually take over.", "direct_multiphonon_cross_section_at_300_K_cm²": {"HSE06": "under 1e-24", "DD-r²SCAN": "under 1e-24", "HISS": "under 1e-24", "r²SCAN": 1.5e-24}, "in_HSE06": {"coupling_eV_per_u½Å": 0.0037, "coupling_taken_at": "B_Si–v_Si(-2)", "Sommerfeld_factor_at_300_K": 0.014}}, "hole_capture": {"reaction": "B_Si–v_Si(-2) + h⁺ → B_Si–v_Si(-1)", "centre": "attractive", "energy_released_eV": {"HSE06": 1.76, "DD-r²SCAN": 1.93, "HISS": 2.2, "r²SCAN": 1.38}, "barrier_on_the_curves_eV": {"HSE06": "over 2.5", "DD-r²SCAN": "over 2.5", "HISS": "over 2.5"}, "Marcus's_barrier_eV": {"HSE06": "over 2.5", "DD-r²SCAN": "over 2.5", "HISS": "over 2.5", "r²SCAN": 1.62}, "emitted_light_eV": {"HSE06": 1.53, "DD-r²SCAN": 1.69, "HISS": 1.92, "r²SCAN": 1.17}, "its_width_at_0_K_eV": {"HSE06": 0.32, "DD-r²SCAN": 0.32, "HISS": 0.34, "r²SCAN": 0.31}, "absorbed_light_that_frees_the_carrier_eV": {"HSE06": 1.99, "DD-r²SCAN": 2.18, "HISS": 2.47, "r²SCAN": 1.59}, "doubts_on_the_cross_section": "In HSE06 the capture releases over three times its relaxation energy, where one vibration gives far too little, and other routes usually take over. An attractive centre often captures much faster through its hydrogen-like states.", "direct_multiphonon_cross_section_at_300_K_cm²": {"HSE06": 1.7e-23, "DD-r²SCAN": "under 1e-24", "HISS": "under 1e-24", "r²SCAN": 1.7e-20}, "in_HSE06": {"coupling_eV_per_u½Å": 0.029, "coupling_taken_at": "B_Si–v_Si(-1)", "Sommerfeld_factor_at_300_K": 27.0, "coefficient_at_300_K_cm³_per_s": 1.5e-16, "cross_section_cm²": {"150 K": 1.6e-23, "450 K": 3.6e-23}, "its_activation_energy_near_300_K_eV": 0.03}}, "agreement_between_methods": {"the_level_lies": {"in the gap's upper half": "HSE06, DD-r²SCAN, HISS and r²SCAN"}, "the_lower_barrier_on_the_curves_is": {"the electron's": "HSE06, DD-r²SCAN, HISS and r²SCAN"}, "the_electron's_capture_is": {"inverted": "HSE06, DD-r²SCAN, HISS and r²SCAN"}, "the_hole's_capture_is": {"inverted": "HSE06, DD-r²SCAN, HISS and r²SCAN"}, "range_of_λ_among_the_hybrids_as_percent_of_its_mean": 18}, "atoms_in_HSE06": {"bonds_and_near_distances_that_change_most_Å_from_-1_to_-2": ["C7–C5 3.396 → 3.292", "C7–C6 3.406 → 3.304", "C6–C5 3.402 → 3.320", "Si2–C1 1.880 → 1.851", "C1–Si1 1.877 → 1.848", "C7–Si6 1.844 → 1.825", "Si3–C5 1.845 → 1.828", "Si5–C6 1.842 → 1.826", "C6–Si4 1.845 → 1.829"], "shortest_distances_between_a_vacancy's_neighbours_Å": ["C–C 3.40 → 3.29 (3.08 in the perfect crystal)", "C–C 3.41 → 3.30 (3.09 in the perfect crystal)", "C–C 3.40 → 3.32 (3.09 in the perfect crystal)", "C–C 3.40 → 3.38 (3.08 in the perfect crystal)", "C–C 3.40 → 3.39 (3.09 in the perfect crystal)", "C–C 3.57 → 3.52 (3.08 in the perfect crystal)"], "columns": "atom | place at x = 0, in Å from the defect's middle | move to x = 1, in Å | moments at x = 0 and 1, in μB | Bader charges likewise", "nearest_atoms": ["B1 | 1.55 0.01 0.01 | 0.01 -0.02 -0.02 | -0.02 0.03 | 1.77 1.77", "C1 | 0.32 -0.90 -0.64 | 0.00 -0.01 -0.01 | -0.41 0.57 | -2.04 -2.17", "C2 | 1.54 1.65 -0.59 | 0.00 0.00 0.00 | 0.00 0.01 | -2.70 -2.70", "C3 | 1.54 -0.01 1.77 | 0.00 0.00 0.00 | 0.00 0.01 | -2.69 -2.69", "C4 | 2.99 -0.85 -0.60 | 0.02 0.00 0.00 | -0.04 0.04 | -2.62 -2.67", "C5 | -1.54 1.94 -0.71 | -0.01 -0.04 0.02 | 0.56 0.47 | -2.29 -2.38", "C6 | -1.54 -0.01 2.07 | -0.01 0.01 -0.04 | 0.56 0.47 | -2.28 -2.38", "C7 | -3.25 -0.99 -0.70 | 0.05 0.04 0.03 | 0.56 0.42 | -2.29 -2.44", "Si1 | 0.01 -2.63 0.01 | 0.01 0.02 -0.01 | -0.04 0.06 | 2.84 2.84", "Si2 | 0.01 -0.86 -2.49 | 0.01 -0.01 0.02 | -0.04 0.06 | 2.85 2.85", "Si3 | -3.09 2.65 0.00 | 0.01 -0.01 -0.01 | 0.05 0.04 | 2.86 2.87", "Si4 | -1.54 1.78 2.50 | -0.01 -0.02 -0.01 | 0.06 0.05 | 2.87 2.87", "Si5 | -3.09 -0.91 2.50 | 0.01 0.01 -0.01 | 0.06 0.04 | 2.87 2.87", "Si6 | -4.63 0.00 0.00 | 0.02 -0.01 -0.01 | 0.06 0.04 | 2.87 2.87"]}, "curves_in_HSE06": {"columns": "x | Q in u½Å | the cell's energy in eV above its own minimum, of B_Si–v_Si(-1) | of B_Si–v_Si(-2). Brackets mark a point that the curve leaves out, as one charge's electrons are changing their state there or before it, and a dash one that wasn't obtained.", "points": ["-4.29 | -2.80 | 2.597 | 3.874", "-3.14 | -2.05 | 1.399 | 2.393", "-2.06 | -1.34 | 0.600 | 1.310", "-0.99 | -0.65 | 0.140 | 0.560", "0.00 | 0.00 | 0.000 | 0.141", "0.25 | 0.16 | 0.009 | 0.080", "0.50 | 0.33 | 0.035 | 0.035", "0.75 | 0.49 | 0.080 | 0.009", "1.00 | 0.65 | 0.141 | 0.000", "1.99 | 1.30 | 0.558 | 0.140", "3.05 | 2.00 | 1.301 | 0.601", "4.13 | 2.70 | 2.356 | 1.401", "5.26 | 3.44 | 3.771 | 2.601"]}, "host_crystal": {"primitive_cell_Å": ["3.0779 0.0000 0.0000", "-1.5390 2.6655 0.0000", "0.0000 0.0000 10.0772"], "supercell_matrix": [[0, 4, 0], [2, -1, -1], [-5, -2, 0]], "nearest_image_Å": 12.3, "means_over_directions_in_r²SCAN": {"optical_permittivity": 6.64, "static_permittivity": 10.0, "mean_longitudinal_optical_phonon_meV": 121}, "masses_of_one_band_and_valley_in_HSE06": {"electron": {"density_of_states": 0.35, "harmonic_mean": 0.34}, "hole": {"density_of_states": 1.6, "harmonic_mean": 0.68}}}, "notes_on_the_results": {"notes_with_values_in_HSE06_unless_they_name_another_method": ["This B_Si–v_Si(-1) lies 0.02 eV above the lowest that was found at that charge, which has a net spin of 0 μB against this one's 2. The level between the two charges' lowest states is at 1.78 eV from the valence band's edge.", "B_Si–v_Si(-1) has opposed moments, and may be a broken-symmetry stand-in for its true spin state.", "In the search for starts B_Si–v_Si(-2) had another spin within 0.1 eV, so its spin is undecided.", "In the search for starts this pair at -2 lay above its separated parts at every Fermi level, so there it isn't bound, and would last only while they can't move.", "One carrier changes the net spin by only 1 μB, so no single capture joins the two charges' lowest states."]}, "run_times": ["HSE06 relaxation and search for lower electronic states in our DFT code, 3 runs (159 atoms): 21 to 25 s each on one H100.", "HSE06 in our DFT code: both charges' relaxations, the points of both curves, and the searches for lower electronic states (159 atoms): 184 s on one H100.", "HSE06 relaxation of the perfect supercell, and band edges in the primitive cell, in our DFT code (160 atoms): 12 s on one H200.", "HSE06 electron–phonon couplings with the band edges in our DFT code (159 atoms): 113 s on one H100.", "DD-r²SCAN in our DFT code: both charges' relaxations, the points of both curves, and the searches for lower electronic states (159 atoms): 219 s on one H100.", "DD-r²SCAN relaxation of the perfect supercell, and band edges in the primitive cell, in our DFT code (160 atoms): 15 s on one H100.", "HISS in our DFT code: both charges' relaxations, the points of both curves, and the searches for lower electronic states (159 atoms): 225 s on one H100.", "HISS relaxation of the perfect supercell, and band edges in the primitive cell, in our DFT code (160 atoms): 33 s on one H200.", "r²SCAN in our DFT code: both charges' relaxations, the points of both curves, and the searches for lower electronic states (159 atoms): 694 s on 32 vCPUs (AMD EPYC).", "r²SCAN relaxation of the perfect supercell, and band edges in the primitive cell, in our DFT code (160 atoms): 17 s on 32 vCPUs (AMD EPYC)."]}